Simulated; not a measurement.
{"formula": "TeO3", "space_group": "Pnna", "property": "electronic permittivity and Born charges", "method": {"name": "HSE06 perturbation theory, with the ions held, on the structure from r²SCAN", "program": "dft", "known_error": "In our tests of HSE06 on 19 crystals without moments, the electronic permittivity was typically 2% from the measured one, and at worst 35% too low."}, "notes": ["The indices and the reflectance, at normal incidence, hold well below the gap and above the vibrations, and the polarisability is by Clausius and Mossotti's relation. A single permittivity is a mean over directions, and the single index and the reflectance follow from the mean electronic permittivity. The principal indices are listed lowest first, and the birefringence is their spread.", "Tensors have x along a and y in the plane of a and b, and a Born tensor is that of the atom at its site's listed position, with a row for each direction of the field. An element's sites are numbered in the structure's order.", "The structure's stability wasn't tested in HSE06.", "The values leave out spin–orbit coupling.", "The remaining notes are on the crystal's structure and ground state.", "The gap in r²SCAN is typically 20 to 30% too narrow, by our tests."], "values": {"electronic_permittivity": 3.63, "refractive_index": 1.9, "principal_refractive_indices": [1.804, 1.944, 1.96], "birefringence": 0.156, "reflectance_below_the_gap": 0.097, "electronic_polarisability_Å3_per_formula_unit": 5.77, "electronic_permittivity_tensor": [[3.84, 0, 0], [0, 3.25, 0], [0, 0, 3.78]], "born_charges_e": [{"site": "Te", "mean": 5.34, "tensor": [[5.66, 0.01, 0], [-0.75, 4.55, 0], [0, 0, 5.82]]}, {"site": "O1", "mean": -2.05, "tensor": [[-1.21, 0, 0], [0, -2.33, -1.42], [0, -1.3, -2.59]]}, {"site": "O2", "mean": -1.65, "tensor": [[-2.22, 0.05, -0.69], [0.01, -1.11, 0.08], [-0.68, 0.1, -1.61]]}]}, "structure": {"cell": {"a": 5.141, "b": 4.819, "c": 8.363}, "sites": [["Te", "4c", 0.25, 0, 0.0925], ["O", "4d", 0.1136, 0.25, 0.25], ["O", "8e", 0.065, 0.2133, 0.9266]], "relaxed_in": "r²SCAN", "starting_structure": "a calculated one from the Alexandria database"}, "ground_state": {"method": "r²SCAN", "program": "dft", "energy_above_hull_meV_per_atom": 42, "magnetic_order": "none"}, "notes_on_the_results": {"notes": ["The remaining notes are on the crystal's structure and ground state.", "The crystal lies 42 meV per atom above another structure of this formula, a measured one (COD 7035629) in space group R-3c."]}, "run_times": {"this_property": ["HSE06 single point (16 atoms, 24 k-points): 15 s on 16 vCPUs (Intel Xeon).", "HSE06 DFPT permittivity and Born charges with their ground state (16 atoms, 24 k-points, further k-points of its own for the field's response): 68 s on 16 vCPUs (Intel Xeon).", "Together these used 22 vCPU-minutes."]}}